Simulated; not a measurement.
{"formula": "Ca2GeSiN4", "space_group": "I-4", "property": "Raman spectrum", "method": {"name": "harmonic modes at Γ, from force constants, Born charges and Raman tensors by perturbation theory in r²SCAN, with Placzek's formula for a powder's areas at 532 nm and 300 K, off resonance", "program": "The DFT code, with our own scripts for the modes, their symmetries and their areas", "known_error": "In our tests on 40 insulators, half of 110 measured Raman lines were met within 1.4%, and nine in ten within 7%; the line of largest area was the one that is measured strongest in 8 of 10 crystals (whose spectra we took from memory), and no efficiency was set against a measured one."}, "notes": ["Strongest means of largest area. Widths aren't calculated, and a narrow line may stand taller.", "Only a few kinds of bond are examined in naming a mode's motion, so it may also stretch others.", "Wavevectors q are in the reciprocal axes of the conventional cell.", "The remaining notes are on the crystal's structure and ground state.", "The gap in r²SCAN is typically 20 to 30% too narrow, by our tests."], "caution": "Some of these results are doubtful; see the notes after them.", "structure": {"cell": {"a": 5.327, "c": 7.068}, "sites": [["Ca", "2a", 0, 0, 0], ["Ca", "2c", 0, 0.5, 0.25], ["Ge", "2b", 0, 0, 0.5], ["Si", "2d", 0, 0.5, 0.75], ["N", "8g", 0.1591, 0.2599, 0.6295]], "relaxed_in": "r²SCAN", "starting_structure": "a calculated one from the Open Quantum Materials Database"}, "values": {"lines_allowed_by_symmetry": 15, "strongest_line_cm-1": 539, "strongest_line_percent_of_area": 45, "strongest_line_efficiency_1e-9_per_cm_per_sr": 160, "total_efficiency_1e-9_per_cm_per_sr": 350, "lines": [{"frequency_cm-1": 147, "symmetry": "B", "area_percent_of_strongest": 5, "kinetic_energy_and_motion": "Ca 67%, N 17%"}, {"frequency_cm-1": 196, "symmetry": "B", "area_percent_of_strongest": 5, "kinetic_energy_and_motion": "Ca 99%"}, {"frequency_cm-1": 245, "symmetry": "E", "area_percent_of_strongest": 10, "kinetic_energy_and_motion": "Ca 58%, N 21%, Ge 18%"}, {"frequency_cm-1": 266, "symmetry": "E", "area_percent_of_strongest": 5, "kinetic_energy_and_motion": "Ca 72%, N 23%"}, {"frequency_cm-1": 289, "symmetry": "E", "area_percent_of_strongest": 23, "kinetic_energy_and_motion": "N 56%, Ca 32%"}, {"frequency_cm-1": 352, "symmetry": "B", "area_percent_of_strongest": 7, "kinetic_energy_and_motion": "Ge 52%, N 42%"}, {"frequency_cm-1": 357, "symmetry": "A", "area_percent_of_strongest": "<1", "kinetic_energy_and_motion": "N 100%"}, {"frequency_cm-1": 405, "symmetry": "E", "area_percent_of_strongest": 2, "kinetic_energy_and_motion": "Si 36%, N 32%, Ge 28%"}, {"frequency_cm-1": 506, "symmetry": "B", "area_percent_of_strongest": 10, "kinetic_energy_and_motion": "Si 58%, N 40%"}, {"frequency_cm-1": 539, "symmetry": "A", "area_percent_of_strongest": 100, "kinetic_energy_and_motion": "N 100%"}, {"frequency_cm-1": 636, "symmetry": "E", "area_percent_of_strongest": 5, "kinetic_energy_and_motion": "N 62%, Si 32%"}, {"frequency_cm-1": 640, "symmetry": "B", "area_percent_of_strongest": 14, "kinetic_energy_and_motion": "N 94%"}, {"frequency_cm-1": 784, "symmetry": "B", "area_percent_of_strongest": 9, "kinetic_energy_and_motion": "N 83%, Si 15%; stretches Si–N and Ge–N"}, {"frequency_cm-1": 840, "symmetry": "E", "area_percent_of_strongest": 5, "kinetic_energy_and_motion": "N 82%, Si 17%; stretches Si–N"}, {"frequency_cm-1": 855, "symmetry": "A", "area_percent_of_strongest": 23, "kinetic_energy_and_motion": "N 100%; stretches Ge–N and Si–N"}], "optical_modes_by_where_symmetry_allows_them": {"Raman": "3A", "Raman and infrared": "6B + 6E"}, "mean_electronic_permittivity": 4.91}, "ground_state": {"method": "r²SCAN", "program": "dft", "energy_above_hull_meV_per_atom": 16, "magnetic_order": "none"}, "notes_on_the_results": {"notes": ["In the vibration at 539 cm⁻¹, with the largest move of an atom taken as 0.1 Å, the first-order changes of length include +0.04 Å for Si–N (1.76 Å long), +0.06 Å for Ge–N (1.86 Å long) and −0.08 to −0.07 Å for Ca–N (2.40 to 2.44 Å long, and changing most at 2.40).", "For the three strongest lines, the sites with at least 15% of the kinetic energy are: N (100%) in the A line at 539 cm⁻¹; N (56%) and Ca1 (23%) in the E line at 289 cm⁻¹; N (100%) in the A line at 855 cm⁻¹. An element's sites are numbered in the structure's order.", "Polar modes are given at their transverse frequencies, with only the Raman area that is scattered within about 15 cm⁻¹ of those. Their longitudinal and oblique waves scatter at other frequencies, up to 936 cm⁻¹, and are left out of the lines, the total and the shares.", "Its harmonic spectrum, by frozen waves, has a mode of 41i cm⁻¹ at the zone-boundary point q = (0, 0, 1), so the crystal may distort at 0 K, and all of this is for the undistorted structure.", "The remaining notes are on the crystal's structure and ground state.", "The crystal lies 16 meV per atom above another structure of this formula, one from our own calculations in space group Pc."]}, "run_times": {"this_property": ["r²SCAN DFPT Γ-point phonons, permittivity and Born charges with their ground state (8 atoms, 108 k-points, further k-points of its own for the field's response): 13 s on 16 vCPUs (AMD EPYC).", "r²SCAN DFPT Raman tensors and χ⁽²⁾ with their ground state (8 atoms, 3×3×3 k-mesh, 4×4×4 k-mesh for the density and further k-points of its own for the field's response): 23 s on 16 vCPUs (AMD EPYC).", "Together these used 9.6 vCPU-minutes."]}}